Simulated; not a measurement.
{"formula": "AgHfGeO5", "space_group": "C2/c", "property": "orbital make-up of the electronic states", "method": {"name": "r²SCAN, with Löwdin's projections of the states", "program": "our DFT code", "known_error": "In our tests on 61 crystals, our DFT code and VASP agreed within 0.05 eV on a centre and 1 point on a share nine times in ten, but another choice of orbitals often changes a share by 10 to 60% of itself, and typically moves a centre by 0.1 eV, or by 0.3 for an early metal's d and 0.7 for a metal's p."}, "notes": ["Our DFT code projects the states on free atoms' orbitals, made orthogonal by Löwdin's method, and our own script averages over energy, so counts and shares are approximate.", "A shell's centre is the mean energy of the middle 80% of its filled states, over all its element's atoms, and its marks are the means around their 10% and 90% points. Its count includes its share of the bonds, so a formally empty shell has one too.", "What a shell has below the lowest energy that is counted, as in the 2s bands of N, O and F, is left out, so its count can be short.", "Energies are from the valence-band top, and states are counted down to −12 eV, or −17 for Ge 4s. A shell may have gaps between its marks, so its centre is a mean and needn't be a level. Weight in a distant band can pull a mark far out, and the centre too.", "The shares of the highest filled and the lowest empty state are means over any states that are degenerate with them. Those within 0.3 eV can differ, since a flatter band nearby can outweigh that state.", "The rest of the states lies in shells that aren't named, such as most elements' outer s, or in no orbital, as between the atoms. Most metals' empty p shells aren't projected on, so their neighbours' counts and shares take in part of that weight.", "These states are calculated without spin–orbit coupling, which would split Hf 5d.", "The remaining notes are on the crystal's structure and ground state.", "r²SCAN can choose the wrong magnetic order, or give one to a crystal that really has none."], "caution": "The crystal's structure or ground state is in some doubt; see the notes after the results.", "structure": {"cell": {"a": 6.477, "b": 9.158, "c": 7.646, "beta": 113.1}, "sites": [["Ag", "4e", 0, 0.3193, 0.25], ["Hf", "4a", 0, 0, 0], ["Ge", "4e", 0, 0.6877, 0.25], ["O", "4e", 0, 0.0873, 0.25], ["O", "8f", 0.1389, 0.1931, 0.6484], ["O", "8f", 0.1788, 0.4238, 0.9279]], "relaxed_in": "r²SCAN", "starting_structure": "a calculated one from the Alexandria database"}, "values": {"filled_shells": {"Ag 4d": {"electrons_per_atom": 9.4, "centre_eV": -2.73, "lower_mark_eV": -4.6, "upper_mark_eV": -0.9}, "Hf 5d": {"electrons_per_atom": 1.7, "centre_eV": -3.55, "lower_mark_eV": -5.6, "upper_mark_eV": -1.5}, "Ge 4s": {"electrons_per_atom": 0.5, "centre_eV": -7.38, "lower_mark_eV": -7.7, "upper_mark_eV": -5.8}, "Ge 4p": {"electrons_per_atom": 0.9, "centre_eV": -4.39, "lower_mark_eV": -5.4, "upper_mark_eV": -2.2}, "O 2p": {"electrons_per_atom": 5.0, "centre_eV": -2.66, "lower_mark_eV": -5.4, "upper_mark_eV": -0.8}}, "shares_within_0.3_eV_of_the_valence_band_top_percent": {"O 2p": 61, "Ag 4d": 33, "Hf 5d": 2, "the rest": 4}, "shares_within_0.3_eV_of_the_conduction_band_bottom_percent": {"O 2p": 49, "Ag 4d": 43, "Hf 5d": 3, "Ge 4p": 1, "the rest": 4}, "shares_of_the_highest_filled_state_percent": {"O 2p": 62, "Ag 4d": 32, "Hf 5d": 2, "the rest": 4}, "shares_of_the_lowest_empty_state_percent": {"O 2p": 47, "Ag 4d": 44, "Hf 5d": 4, "Ge 4p": 1, "the rest": 5}}, "ground_state": {"method": "r²SCAN", "program": "our DFT code", "energy_above_hull_meV_per_atom": 91, "magnetic_order": "antiferromagnetic"}, "notes_on_the_results": {"notes": ["The remaining notes are on the crystal's structure and ground state.", "Without a U, the gap in r²SCAN of a compound with moments on an open d shell can be several times too narrow."]}, "run_times": {"this_property": ["Our DFT code, r²SCAN single point with density of states (32 atoms, 72 k-points, 480-point k-mesh for the density of states, spin-polarised): 5.5 min on 16 vCPUs (AMD EPYC)."]}}